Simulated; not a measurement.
{"formula": "Zr3Zn3N", "space_group": "Fd-3m", "property": "thermal expansion", "method": {"name": "the quasi-harmonic approximation to first order (Grüneisen's relation), by finite displacements in r²SCAN", "program": "The DFT code for the forces and stresses, with our own scripts for the phonons and their sums", "known_error": "In our test of r²SCAN on 24 metals, mostly elements, the mean coefficient near 300 K was typically 10% from the measured one, and nine in ten were within 27%."}, "notes": ["The phonons are frozen waves at one special wavevector, in a supercell of 56 atoms, with the crystal pulled and pushed by up to 0.8%.", "The modes and the stiffness are kept as at 0 K, so above 300 K a real crystal's coefficient usually rises further than these do.", "The full quasi-harmonic approximation, which lets the crystal soften as it swells, is no surer than the first order. Here the full approximation takes each frequency as a straight line in the strain. In our test on seven cubic crystals, a fifth to a third of its rise over the first-order value came from that simplification.", "In our test, a finer set of wavevectors typically moved the Grüneisen parameter of a group of modes by under 0.1, but by up to 0.4, and its mean frequency by up to 6%.", "The listed modes are at the volume of 0 K, and their Grüneisen parameters are for pressure from all sides. A single mode's is less sure than a group's, above all at a low frequency.", "Left out are defects, melting and other changes of phase, and any anharmonicity beyond the modes' shift with strain.", "A mean coefficient is over the directions, and at one temperature unless a range is named. The bulk moduli are Reuss's bound. Those at 0 and 300 K are the static lattice's at those temperatures' volumes, so they have only the softening that comes from swelling. The modes are grouped by frequency, and their Grüneisen parameters are weighted by heat capacity. Those, the thermal pressures and any compliances are at the volume of 0 K with zero-point motion, and the mean coefficient is the thermal pressure over three times the modulus there."], "values": {"mean_linear_expansion_at_300_K_1e-6_per_K": 10.4, "mean_linear_expansion_by_temperature_1e-6_per_K": {"100 K": 6.6, "200 K": 9.4, "300 K": 10.4, "400 K": 10.9, "500 K": 11.2, "700 K": 11.5, "1000 K": 11.9, "1300 K": 12.2}, "mean_linear_expansion_from_300_to_1000_K_1e-6_per_K": 11.4, "fully_quasi_harmonic_expansion_at_300_K_1e-6_per_K": 11.0, "electrons_part_of_expansion_1e-6_per_K": 0.3, "mean_gruneisen_parameter_at_300_K": 1.74, "mean_frequency_by_third_of_the_modes_cm-1": {"lowest": 115, "middle": 166, "highest": 326}, "gruneisen_parameter_by_third_of_the_modes": {"lowest": 1.8, "middle": 1.7, "highest": 1.7}, "part_of_mean_expansion_by_third_of_the_modes_1e-6_per_K": {"lowest": 3.8, "middle": 3.5, "highest": 2.9}, "thermal_pressure_at_300_K_MPa_per_K": 4.2, "zero_point_swelling_percent_of_volume": 0.48, "volume_at_300_K_Å3_per_atom": 15.92, "density_at_300_K_g_per_cm3": 7.21, "static_bulk_modulus_GPa": 138, "bulk_modulus_at_0_K_GPa": 135, "bulk_modulus_at_300_K_GPa": 132, "heat_capacity_at_constant_pressure_at_300_K_J_per_K_mol_atoms": 23.5, "specific_heat_at_300_K_J_per_g_K": 0.34, "electrons_part_of_heat_capacity_J_per_K_mol_atoms": 0.4, "calculated_wavevectors": [{"at": "X", "modes_as_cm-1_and_gruneisen_parameter": [[78, 1.6], [78, 1.6], [81, 1.4], [81, 1.4], [95, 1.2], [95, 1.2], [103, 1.7], [103, 1.7], [107, 2.0], [107, 2.0], [108, 1.6], [108, 1.6], [112, 2.3], [112, 2.3], [112, 1.7], [112, 1.7], [128, 2.1], [128, 2.1], [133, 1.9], [133, 1.9], [136, 2.1], [136, 2.1], [136, 2.1], [136, 2.1], [138, 1.8], [138, 1.8], [139, 1.6], [139, 1.6], [148, 1.7], [148, 1.7], [150, 1.5], [150, 1.5], [151, 1.9], [151, 1.9], [152, 2.0], [152, 2.0], [161, 2.1], [161, 2.1], [162, 1.8], [162, 1.8], [162, 1.5], [162, 1.5], [165, 1.5], [165, 1.5], [166, 1.2], [166, 1.2], [169, 2.2], [169, 2.2], [171, 1.84], [171, 1.84], [186, 1.47], [186, 1.47], [188, 1.0], [188, 1.0], [190, 2.22], [190, 2.22], [192, 1.65], [192, 1.65], [201, 1.67], [201, 1.67], [202, 1.68], [202, 1.68], [203, 1.43], [203, 1.43], [211, 1.33], [211, 1.33], [217, 2.18], [217, 2.18], [217, 2.11], [217, 2.11], [254, 1.54], [254, 1.54], [456, 1.76], [456, 1.76], [474, 1.69], [474, 1.69], [475, 1.67], [475, 1.67], [480, 1.52], [480, 1.52], [489, 1.6], [489, 1.6], [498, 1.5], [498, 1.5]]}]}, "structure": {"origin_choice": 2, "cell": {"a": 12.081}, "sites": [["Zr", "48f", 0.4377, 0.125, 0.125], ["Zn", "16c", 0, 0, 0], ["Zn", "32e", 0.2051, 0.2051, 0.2051], ["N", "16d", 0.5, 0.5, 0.5]], "relaxed_in": "r²SCAN", "starting_structure": "a calculated one from the Materials Project"}, "ground_state": {"method": "r²SCAN", "program": "dft", "energy_above_hull_meV_per_atom": 0, "magnetic_order": "none"}, "notes_on_the_results": {"notes": ["The wavevectors were chosen by the learned potentials PET-OMAD and PET-MAD, which give 19.4 and 10.0 × 10⁻⁶/K for the mean coefficient at 300 K, on structures that the potentials relaxed and DFT didn't. In our tests on smaller cells such a set typically missed a denser one's mean coefficient by 1%, and one time in ten by 4%.", "No mode at these wavevectors has a negative Grüneisen parameter.", "In DFT the crystal has no imaginary mode at the wavevectors that were calculated for these numbers, near the volume that zero-point motion gives it. The electrons are smeared by 0.25 eV, which can hide an instability that comes from states near the Fermi level. The crystal is stable throughout the zone in the learned potentials PET-OMAD, PET-MAD and PET-OMat, on structures that the potentials relaxed and DFT didn't.", "A separate calculation of its harmonic spectrum, by frozen waves, found no imaginary mode at its own wavevectors."]}, "run_times": {"this_property": ["The learned potential PET-OMAD, relaxation, and quasi-harmonic phonons in supercells (28-atom unit cell): 4.0 min on 4 vCPUs (AMD EPYC).", "The learned potential PET-MAD, relaxation, and quasi-harmonic phonons in supercells (28-atom unit cell): 5.3 min on 4 vCPUs (AMD EPYC).", "The learned potential PET-OMat, relaxation, and quasi-harmonic phonons in supercells (28-atom unit cell): 4.1 min on 4 vCPUs (AMD EPYC).", "r²SCAN single point, 10 runs (28 atoms, 5×5×5 k-mesh): 22 to 31 s each on 4 vCPUs (AMD EPYC), summing to 4.6 min.", "r²SCAN single point, 14 runs (56 atoms, 36 k-points): 52 to 78 s each on 16 vCPUs (AMD EPYC), summing to 16 min.", "Together these used 5.5 vCPU-hours."]}}